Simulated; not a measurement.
{"series": "On surfaces of HfF₄, SnCl₄ hands one Cl to a metal atom, and leaves with one of the surface's halogen atoms", "what_changes": "the face or the site", "about": "These values are gathered from the members' own records, and the series may have further members that aren't given here. A pair of members is compared in the methods that have both. The methods disagree on it if two put it in opposite orders, each by more than any stated margin, and it's otherwise too close to tell if one is within that margin. Signs are counted likewise. A percentage is null where the mean size is within the margin. Agreement between methods doesn't show that they're right.", "quantities": [{"quantity": "the barrier from the lowest earlier minimum on the surface to the saddle, in eV", "methods_and_checks": ["A model of a step in thermal atomic layer etching. Materials and reagents are varied systematically, so this pair needn't be a known or workable etch. A star marks what is bound to the surface. Each gas is the one written molecule, though some would condense or form dimers, as those of Al and Ga do strongly. Plane-wave PAW DFT on slabs in the DFT code, with no zero-point terms. A learned potential proposed the structures, r²SCAN+rVV10 converged them, and any other method is a single point on those. This sort missed our check against the temperatures at which chlorosilanes begin to exchange Cl for F on fluoride powders, which tests only an order. Over 14 cases, the path's highest point over the free reagent in r²SCAN+rVV10 put 16 of 22 like pairs (73%) in the measured order, where the mark was 75% and chance gives 50%. No other reagent or sort of surface was tested. Si(CH₃)₄, which doesn't react, lay above SiCl₄ on 5 of the 5 fluorides that have both values, where the mark was 5 of 6. No single step's measured barrier was found. RPBE has no dispersion term, so can put a state that dispersion binds, as it does a large adsorbed molecule, far too high. The methods' agreement is therefore also counted without it. A search with twice the effort and another seed led DFT to a highest saddle or a product over 0.1 eV lower in 8 of 28 repeated cases (by up to 1.19 eV), and to another sort of outcome in 3. On bare oxides alone, it found a lower one in 4 of 7. "], "members": [{"member": "HfF₄(100)", "note": "F* + SnCl₄ → Cl* + SnFCl₃. Sn goes to a terminal F of the same Hf atom. The Sn–F bond is already made at the path's start, and its forming may have a barrier. In r²SCAN+rVV10 this path's own products lie 0.9 eV above the saddle.", "r²SCAN+rVV10": 0.46, "HSE06-D3(BJ)": 0.46, "rev-vdW-DF2": 0.47, "RPBE": 0.43, "ωB97M-V": 0.45}, {"member": "amorphous HfF₄", "note": "F* + SnCl₄ → Cl* + SnFCl₃. Sn goes to a terminal F of the same Hf atom. The Sn–F bond is already made at the path's start, and its forming may have a barrier. In r²SCAN+rVV10 this path's own products lie 1.0 eV above the saddle. Its own record lists a doubt.", "r²SCAN+rVV10": 0.36, "HSE06-D3(BJ)": 0.31, "rev-vdW-DF2": 0.33, "RPBE": 0.04, "ωB97M-V": 0.35}], "agreement": {"margin": 0.03, "all methods but RPBE": {"on_each_member's_sign": {"agree": 2, "disagree": 0}, "on_each_pair's_order": {"agree": 1, "disagree": 0}}, "all methods": {"on_each_member's_sign": {"agree": 2, "disagree": 0}, "on_each_pair's_order": {"agree": 1, "disagree": 0}}, "HSE06-D3(BJ) against r²SCAN+rVV10": {"on_each_member's_sign": {"agree": 2, "disagree": 0}, "on_each_pair's_order": {"agree": 1, "disagree": 0}, "mean_difference": -0.025, "mean_absolute_difference_as_percent_of_the_mean_size": 6.1, "mean_absolute_difference_in_changes_between_members_as_percent_of_their_mean_size": 50.0}, "rev-vdW-DF2 against r²SCAN+rVV10": {"on_each_member's_sign": {"agree": 2, "disagree": 0}, "on_each_pair's_order": {"agree": 1, "disagree": 0}, "mean_difference": -0.01, "mean_absolute_difference_as_percent_of_the_mean_size": 4.9, "mean_absolute_difference_in_changes_between_members_as_percent_of_their_mean_size": 40.0}, "ωB97M-V against r²SCAN+rVV10": {"on_each_member's_sign": {"agree": 2, "disagree": 0}, "on_each_pair's_order": {"agree": 1, "disagree": 0}, "mean_difference": -0.01, "mean_absolute_difference_as_percent_of_the_mean_size": 2.4, "mean_absolute_difference_in_changes_between_members_as_percent_of_their_mean_size": 0.0}, "RPBE against r²SCAN+rVV10": {"on_each_member's_sign": {"agree": 2, "disagree": 0}, "on_each_pair's_order": {"agree": 1, "disagree": 0}, "mean_difference": -0.175, "mean_absolute_difference_as_percent_of_the_mean_size": 42.7, "mean_absolute_difference_in_changes_between_members_as_percent_of_their_mean_size": 290.0}}}, {"quantity": "the largest rise on the whole way from the reactants to the products, any desorption included, in eV", "methods_and_checks": ["A model of a step in thermal atomic layer etching. Materials and reagents are varied systematically, so this pair needn't be a known or workable etch. A star marks what is bound to the surface. Each gas is the one written molecule, though some would condense or form dimers, as those of Al and Ga do strongly. Plane-wave PAW DFT on slabs in the DFT code, with no zero-point terms. A learned potential proposed the structures, r²SCAN+rVV10 converged them, and any other method is a single point on those. This sort missed our check against the temperatures at which chlorosilanes begin to exchange Cl for F on fluoride powders, which tests only an order. Over 14 cases, the path's highest point over the free reagent in r²SCAN+rVV10 put 16 of 22 like pairs (73%) in the measured order, where the mark was 75% and chance gives 50%. No other reagent or sort of surface was tested. Si(CH₃)₄, which doesn't react, lay above SiCl₄ on 5 of the 5 fluorides that have both values, where the mark was 5 of 6. No single step's measured barrier was found. RPBE has no dispersion term, so can put a state that dispersion binds, as it does a large adsorbed molecule, far too high. The methods' agreement is therefore also counted without it. A search with twice the effort and another seed led DFT to a highest saddle or a product over 0.1 eV lower in 8 of 28 repeated cases (by up to 1.19 eV), and to another sort of outcome in 3. On bare oxides alone, it found a lower one in 4 of 7. "], "members": [{"member": "HfF₄(100)", "note": "F* + SnCl₄ → Cl* + SnFCl₃. Sn goes to a terminal F of the same Hf atom. The Sn–F bond is already made at the path's start, and its forming may have a barrier. In r²SCAN+rVV10 this path's own products lie 0.9 eV above the saddle.", "r²SCAN+rVV10": 1.36, "HSE06-D3(BJ)": 1.29, "rev-vdW-DF2": 1.07, "RPBE": 1.05, "ωB97M-V": 1.37}, {"member": "amorphous HfF₄", "note": "F* + SnCl₄ → Cl* + SnFCl₃. Sn goes to a terminal F of the same Hf atom. The Sn–F bond is already made at the path's start, and its forming may have a barrier. In r²SCAN+rVV10 this path's own products lie 1.0 eV above the saddle. Its own record lists a doubt.", "r²SCAN+rVV10": 1.38, "HSE06-D3(BJ)": 1.28, "rev-vdW-DF2": 1.08, "RPBE": 0.78, "ωB97M-V": 1.39}], "agreement": {"margin": 0.03, "all methods but RPBE": {"on_each_member's_sign": {"agree": 2, "disagree": 0}, "on_each_pair's_order": {"agree": 0, "disagree": 0, "too_close_to_tell": 1}}, "all methods": {"on_each_member's_sign": {"agree": 2, "disagree": 0}, "on_each_pair's_order": {"agree": 0, "disagree": 0, "too_close_to_tell": 1}}, "HSE06-D3(BJ) against r²SCAN+rVV10": {"on_each_member's_sign": {"agree": 2, "disagree": 0}, "on_each_pair's_order": {"agree": 0, "disagree": 0, "too_close_to_tell": 1}, "mean_difference": -0.085, "mean_absolute_difference_as_percent_of_the_mean_size": 6.2, "mean_absolute_difference_in_changes_between_members_as_percent_of_their_mean_size": null}, "rev-vdW-DF2 against r²SCAN+rVV10": {"on_each_member's_sign": {"agree": 2, "disagree": 0}, "on_each_pair's_order": {"agree": 0, "disagree": 0, "too_close_to_tell": 1}, "mean_difference": -0.295, "mean_absolute_difference_as_percent_of_the_mean_size": 21.5, "mean_absolute_difference_in_changes_between_members_as_percent_of_their_mean_size": null}, "ωB97M-V against r²SCAN+rVV10": {"on_each_member's_sign": {"agree": 2, "disagree": 0}, "on_each_pair's_order": {"agree": 0, "disagree": 0, "too_close_to_tell": 1}, "mean_difference": 0.01, "mean_absolute_difference_as_percent_of_the_mean_size": 0.7, "mean_absolute_difference_in_changes_between_members_as_percent_of_their_mean_size": null}, "RPBE against r²SCAN+rVV10": {"on_each_member's_sign": {"agree": 2, "disagree": 0}, "on_each_pair's_order": {"agree": 0, "disagree": 0, "too_close_to_tell": 1}, "mean_difference": -0.455, "mean_absolute_difference_as_percent_of_the_mean_size": 33.2, "mean_absolute_difference_in_changes_between_members_as_percent_of_their_mean_size": null}}}, {"quantity": "the saddle's energy from the gas, in eV", "methods_and_checks": ["A model of a step in thermal atomic layer etching. Materials and reagents are varied systematically, so this pair needn't be a known or workable etch. A star marks what is bound to the surface. Each gas is the one written molecule, though some would condense or form dimers, as those of Al and Ga do strongly. Plane-wave PAW DFT on slabs in the DFT code, with no zero-point terms. A learned potential proposed the structures, r²SCAN+rVV10 converged them, and any other method is a single point on those. This sort missed our check against the temperatures at which chlorosilanes begin to exchange Cl for F on fluoride powders, which tests only an order. Over 14 cases, the path's highest point over the free reagent in r²SCAN+rVV10 put 16 of 22 like pairs (73%) in the measured order, where the mark was 75% and chance gives 50%. No other reagent or sort of surface was tested. Si(CH₃)₄, which doesn't react, lay above SiCl₄ on 5 of the 5 fluorides that have both values, where the mark was 5 of 6. No single step's measured barrier was found. RPBE has no dispersion term, so can put a state that dispersion binds, as it does a large adsorbed molecule, far too high. The methods' agreement is therefore also counted without it. A search with twice the effort and another seed led DFT to a highest saddle or a product over 0.1 eV lower in 8 of 28 repeated cases (by up to 1.19 eV), and to another sort of outcome in 3. On bare oxides alone, it found a lower one in 4 of 7. "], "members": [{"member": "HfF₄(100)", "note": "F* + SnCl₄ → Cl* + SnFCl₃. Sn goes to a terminal F of the same Hf atom. The Sn–F bond is already made at the path's start, and its forming may have a barrier. In r²SCAN+rVV10 this path's own products lie 0.9 eV above the saddle.", "r²SCAN+rVV10": -0.34, "HSE06-D3(BJ)": -0.25, "rev-vdW-DF2": -0.01, "RPBE": 1.05, "ωB97M-V": -0.35}, {"member": "amorphous HfF₄", "note": "F* + SnCl₄ → Cl* + SnFCl₃. Sn goes to a terminal F of the same Hf atom. The Sn–F bond is already made at the path's start, and its forming may have a barrier. In r²SCAN+rVV10 this path's own products lie 1.0 eV above the saddle. Its own record lists a doubt.", "r²SCAN+rVV10": -0.51, "HSE06-D3(BJ)": -0.43, "rev-vdW-DF2": -0.2, "RPBE": 0.74, "ωB97M-V": -0.5}], "agreement": {"margin": 0.03, "all methods but RPBE": {"on_each_member's_sign": {"agree": 1, "disagree": 0, "too_close_to_tell": 1}, "on_each_pair's_order": {"agree": 1, "disagree": 0}}, "all methods": {"on_each_member's_sign": {"agree": 0, "disagree": 2}, "on_each_pair's_order": {"agree": 1, "disagree": 0}}, "HSE06-D3(BJ) against r²SCAN+rVV10": {"on_each_member's_sign": {"agree": 2, "disagree": 0}, "on_each_pair's_order": {"agree": 1, "disagree": 0}, "mean_difference": 0.085, "mean_absolute_difference_as_percent_of_the_mean_size": 20.0, "mean_absolute_difference_in_changes_between_members_as_percent_of_their_mean_size": 5.9}, "rev-vdW-DF2 against r²SCAN+rVV10": {"on_each_member's_sign": {"agree": 1, "disagree": 0, "too_close_to_tell": 1}, "on_each_pair's_order": {"agree": 1, "disagree": 0}, "mean_difference": 0.32, "mean_absolute_difference_as_percent_of_the_mean_size": 75.3, "mean_absolute_difference_in_changes_between_members_as_percent_of_their_mean_size": 11.8}, "ωB97M-V against r²SCAN+rVV10": {"on_each_member's_sign": {"agree": 2, "disagree": 0}, "on_each_pair's_order": {"agree": 1, "disagree": 0}, "mean_difference": 0.0, "mean_absolute_difference_as_percent_of_the_mean_size": 2.4, "mean_absolute_difference_in_changes_between_members_as_percent_of_their_mean_size": 11.8}, "RPBE against r²SCAN+rVV10": {"on_each_member's_sign": {"agree": 0, "disagree": 2}, "on_each_pair's_order": {"agree": 1, "disagree": 0}, "mean_difference": 1.32, "mean_absolute_difference_as_percent_of_the_mean_size": 310.6, "mean_absolute_difference_in_changes_between_members_as_percent_of_their_mean_size": 82.4}}}, {"quantity": "the adsorption energy, in eV", "methods_and_checks": ["A model of a step in thermal atomic layer etching. Materials and reagents are varied systematically, so this pair needn't be a known or workable etch. A star marks what is bound to the surface. Each gas is the one written molecule, though some would condense or form dimers, as those of Al and Ga do strongly. Plane-wave PAW DFT on slabs in the DFT code, with no zero-point terms. A learned potential proposed the structures, r²SCAN+rVV10 converged them, and any other method is a single point on those. This sort missed our check against the temperatures at which chlorosilanes begin to exchange Cl for F on fluoride powders, which tests only an order. Over 14 cases, the path's highest point over the free reagent in r²SCAN+rVV10 put 16 of 22 like pairs (73%) in the measured order, where the mark was 75% and chance gives 50%. No other reagent or sort of surface was tested. Si(CH₃)₄, which doesn't react, lay above SiCl₄ on 5 of the 5 fluorides that have both values, where the mark was 5 of 6. No single step's measured barrier was found. RPBE has no dispersion term, so can put a state that dispersion binds, as it does a large adsorbed molecule, far too high. The methods' agreement is therefore also counted without it. A search with twice the effort and another seed led DFT to a highest saddle or a product over 0.1 eV lower in 8 of 28 repeated cases (by up to 1.19 eV), and to another sort of outcome in 3. On bare oxides alone, it found a lower one in 4 of 7. "], "members": [{"member": "HfF₄(100)", "note": "F* + SnCl₄ → Cl* + SnFCl₃. The gas is bound as an adduct, by its Sn to the surface's F.", "r²SCAN+rVV10": -0.8, "HSE06-D3(BJ)": -0.71, "rev-vdW-DF2": -0.49, "RPBE": 0.63, "ωB97M-V": -0.8}, {"member": "amorphous HfF₄", "note": "F* + SnCl₄ → Cl* + SnFCl₃. Its own record lists a doubt.", "r²SCAN+rVV10": -0.87, "HSE06-D3(BJ)": -0.75, "rev-vdW-DF2": -0.53, "RPBE": 0.7, "ωB97M-V": -0.86}], "agreement": {"margin": 0.03, "all methods but RPBE": {"on_each_member's_sign": {"agree": 2, "disagree": 0}, "on_each_pair's_order": {"agree": 1, "disagree": 0}}, "all methods": {"on_each_member's_sign": {"agree": 0, "disagree": 2}, "on_each_pair's_order": {"agree": 0, "disagree": 1}}, "HSE06-D3(BJ) against r²SCAN+rVV10": {"on_each_member's_sign": {"agree": 2, "disagree": 0}, "on_each_pair's_order": {"agree": 1, "disagree": 0}, "mean_difference": 0.105, "mean_absolute_difference_as_percent_of_the_mean_size": 12.6, "mean_absolute_difference_in_changes_between_members_as_percent_of_their_mean_size": 42.9}, "rev-vdW-DF2 against r²SCAN+rVV10": {"on_each_member's_sign": {"agree": 2, "disagree": 0}, "on_each_pair's_order": {"agree": 1, "disagree": 0}, "mean_difference": 0.325, "mean_absolute_difference_as_percent_of_the_mean_size": 38.9, "mean_absolute_difference_in_changes_between_members_as_percent_of_their_mean_size": 42.9}, "ωB97M-V against r²SCAN+rVV10": {"on_each_member's_sign": {"agree": 2, "disagree": 0}, "on_each_pair's_order": {"agree": 1, "disagree": 0}, "mean_difference": 0.005, "mean_absolute_difference_as_percent_of_the_mean_size": 0.6, "mean_absolute_difference_in_changes_between_members_as_percent_of_their_mean_size": 14.3}, "RPBE against r²SCAN+rVV10": {"on_each_member's_sign": {"agree": 0, "disagree": 2}, "on_each_pair's_order": {"agree": 0, "disagree": 1}, "mean_difference": 1.5, "mean_absolute_difference_as_percent_of_the_mean_size": 179.6, "mean_absolute_difference_in_changes_between_members_as_percent_of_their_mean_size": 200.0}}}, {"quantity": "the reaction energy, in eV", "methods_and_checks": ["A model of a step in thermal atomic layer etching. Materials and reagents are varied systematically, so this pair needn't be a known or workable etch. A star marks what is bound to the surface. Each gas is the one written molecule, though some would condense or form dimers, as those of Al and Ga do strongly. Plane-wave PAW DFT on slabs in the DFT code, with no zero-point terms. A learned potential proposed the structures, r²SCAN+rVV10 converged them, and any other method is a single point on those. This sort missed our check against the temperatures at which chlorosilanes begin to exchange Cl for F on fluoride powders, which tests only an order. Over 14 cases, the path's highest point over the free reagent in r²SCAN+rVV10 put 16 of 22 like pairs (73%) in the measured order, where the mark was 75% and chance gives 50%. No other reagent or sort of surface was tested. Si(CH₃)₄, which doesn't react, lay above SiCl₄ on 5 of the 5 fluorides that have both values, where the mark was 5 of 6. No single step's measured barrier was found. RPBE has no dispersion term, so can put a state that dispersion binds, as it does a large adsorbed molecule, far too high. The methods' agreement is therefore also counted without it. A search with twice the effort and another seed led DFT to a highest saddle or a product over 0.1 eV lower in 8 of 28 repeated cases (by up to 1.19 eV), and to another sort of outcome in 3. On bare oxides alone, it found a lower one in 4 of 7. "], "members": [{"member": "HfF₄(100)", "note": "F* + SnCl₄ → Cl* + SnFCl₃.", "r²SCAN+rVV10": 0.56, "HSE06-D3(BJ)": 0.58, "rev-vdW-DF2": 0.58, "RPBE": 0.65, "ωB97M-V": 0.58}, {"member": "amorphous HfF₄", "note": "F* + SnCl₄ → Cl* + SnFCl₃. Its own record lists a doubt.", "r²SCAN+rVV10": 0.51, "HSE06-D3(BJ)": 0.53, "rev-vdW-DF2": 0.55, "RPBE": 0.63, "ωB97M-V": 0.53}], "agreement": {"margin": 0.03, "all methods but RPBE": {"on_each_member's_sign": {"agree": 2, "disagree": 0}, "on_each_pair's_order": {"agree": 0, "disagree": 0, "too_close_to_tell": 1}}, "all methods": {"on_each_member's_sign": {"agree": 2, "disagree": 0}, "on_each_pair's_order": {"agree": 0, "disagree": 0, "too_close_to_tell": 1}}, "HSE06-D3(BJ) against r²SCAN+rVV10": {"on_each_member's_sign": {"agree": 2, "disagree": 0}, "on_each_pair's_order": {"agree": 1, "disagree": 0}, "mean_difference": 0.02, "mean_absolute_difference_as_percent_of_the_mean_size": 3.7, "mean_absolute_difference_in_changes_between_members_as_percent_of_their_mean_size": 0.0}, "rev-vdW-DF2 against r²SCAN+rVV10": {"on_each_member's_sign": {"agree": 2, "disagree": 0}, "on_each_pair's_order": {"agree": 0, "disagree": 0, "too_close_to_tell": 1}, "mean_difference": 0.03, "mean_absolute_difference_as_percent_of_the_mean_size": 5.6, "mean_absolute_difference_in_changes_between_members_as_percent_of_their_mean_size": 40.0}, "ωB97M-V against r²SCAN+rVV10": {"on_each_member's_sign": {"agree": 2, "disagree": 0}, "on_each_pair's_order": {"agree": 1, "disagree": 0}, "mean_difference": 0.02, "mean_absolute_difference_as_percent_of_the_mean_size": 3.7, "mean_absolute_difference_in_changes_between_members_as_percent_of_their_mean_size": 0.0}, "RPBE against r²SCAN+rVV10": {"on_each_member's_sign": {"agree": 2, "disagree": 0}, "on_each_pair's_order": {"agree": 0, "disagree": 0, "too_close_to_tell": 1}, "mean_difference": 0.105, "mean_absolute_difference_as_percent_of_the_mean_size": 19.6, "mean_absolute_difference_in_changes_between_members_as_percent_of_their_mean_size": 60.0}}}]}